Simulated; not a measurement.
{"formula": "Mg3CrRh4", "space_group": "P4/mmm", "property": "magnetic ground state among collinear orders", "method": {"name": "r²SCAN", "program": "dft", "known_error": "On metals of V to Ni other than oxides and halides in our tests, it told rightly whether a magnet has a net moment or is an antiferromagnet in 82 of 96, made strong magnets' net moments 14% too large on average, and gave moments to 13 of 22 that have no magnetic order. Its competing phases and elements may have used any of our builds. Put on one zero, their energies agreed within 0.13 meV per atom in nine of ten, but about one magnetic run in fifty ended in another state."}, "notes": ["The moments are spins alone, and a site's is that within a sphere whose radius is about 0.4 of its atom's shortest bond.", "r²SCAN puts the magnetic metals Cr, Fe and Co too low in energy beside many of their compounds, so one that has been made can seem unstable, most of all where that element is among its competing phases.", "Plain r²SCAN's moments in the antiferromagnetic metals that we tested were about right where the measured ones are large, but 1 to 2 μB too high where those are about 2 μB or less. Plain r²SCAN also gives moments, small or large, to many metals that have no magnetic order."], "caution": "Some of these results are doubtful; see the notes after them.", "structure": {"cell": {"a": 4.318, "c": 6.154}, "sites": [["Mg", "1a", 0, 0, 0], ["Mg", "1b", 0, 0, 0.5], ["Mg", "1c", 0.5, 0.5, 0], ["Cr", "1d", 0.5, 0.5, 0.5], ["Rh", "4i", 0, 0.5, 0.2584]], "relaxed_in": "r²SCAN", "starting_structure": "a guess, made by putting other elements into another crystal's structure, and relaxing or resizing it with learned potentials"}, "values": {"magnetic_order": "antiferromagnetic", "kind_of_order_is_decided_in_this_method": true, "net_moment_μB_per_formula_unit": 0.0, "site_moments_μB": {"Cr": [2.68, -2.68]}, "list_of_orders": [{"order": "the ground state's order (spins opposed in all of the Cr–Cr pairs at 4.32 Å and all at 6.16 Å)", "energy_meV_per_magnetic_atom": -36}, {"order": "spins opposed in all of the Cr–Cr pairs at 4.32 Å and none at 6.16 Å", "energy_meV_per_magnetic_atom": -16.7}, {"order": "parallel spins", "energy_meV_per_magnetic_atom": 0}, {"order": "spins opposed in half of the Cr–Cr pairs at 4.32 Å and none at 6.16 Å", "energy_meV_per_magnetic_atom": 0.7}]}, "ground_state": {"method": "r²SCAN", "program": "dft", "energy_above_hull_meV_per_atom": 6}, "notes_on_the_results": {"notes": ["By their coarse meshes of k-points, the list's energies can be several meV off.", "The crystal lies 6 meV per atom above another structure of this formula, one from our own calculations in space group P4/mmm too but with its atoms arranged differently.", "Spins are opposed in all of the Cr–Cr pairs at 4.32 Å and in none at 6.11 Å. The spins form alternating (111) layers, 2.7 Å apart.", "This is the lowest state found from seven collinear starts. The list's distances and energies, per Cr, are from rougher runs with fewer k-points, on the structure relaxed from parallel spins. With the two compared states relaxed and with the full k-points, this state lies 29 meV per Cr below parallel spins. The list leaves out further states, from +12.1 up."]}}